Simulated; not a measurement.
{"formula": "TlSmGeS4", "space_group": "P2_1/m", "property": "electric field gradients and quadrupole couplings", "method": {"name": "r²SCAN+rVV10", "program": "our DFT code", "known_error": "In our tests on 74 crystals, 83 quadrupole couplings of various elements lay typically 10% from the measured ones, and within 25% four times in five, though small ones can be far off."}, "notes": ["The gradients are for atoms at rest. Vzz is the tensor's principal value of largest size. A coupling is the size of eQVzz/h, for the isotope's tabulated quadrupole moment Q (Stone, IAEA, INDC(NDS)-0833, 2021). A site's number counts its element's sites in the structure's order.", "Spin–orbit coupling is left out, which can move the gradients at and beside Tl. In our tests it moved some heavy elements' by next to nothing, and Bi's in Bi₂Se₃ by over half.", "We haven't compared a gradient at Tl with measurement, so the known error doesn't cover it.", "Any hyperfine field from the 4f moments of Sm is left out.", "The remaining notes are on the crystal's structure and ground state.", "Sm is calculated as trivalent, with its 4f electrons held in the core, so their moment and levels are left out. Its PAW file is pslibrary's, regenerated with an added f projector that was set by agreement with VASP.", "Sm's empty 4f level may really lie below the conduction band, and narrow the gap.", "The gap in r²SCAN+rVV10 is usually too narrow, unless a real 4f level lies inside it.", "The ground state's values with spin–orbit coupling are our DFT code's without it, plus the changes that VASP finds in r²SCAN, since our DFT code can't add it with our PAW files that hold 4f electrons in the core."], "caution": "Some of these results are doubtful; see the notes after them.", "values": {"sites": {"Tl": {"Vzz_1e21_V_per_m2": 5.79, "asymmetry": 0.03}, "Sm": {"Vzz_1e21_V_per_m2": null}, "Ge": {"Vzz_1e21_V_per_m2": -2.94, "asymmetry": 0.07, "isotope": "73Ge", "quadrupole_coupling_size_MHz": 13.9, "highest_NQR_line_MHz": 2.32}, "S1": {"Vzz_1e21_V_per_m2": 12.8, "asymmetry": 0.04, "Vzz_axis": "towards a neighbouring Ge", "isotope": "33S", "quadrupole_coupling_size_MHz": 21.5, "highest_NQR_line_MHz": 10.8}, "S2": {"Vzz_1e21_V_per_m2": 14.8, "asymmetry": 0.06, "Vzz_axis": "towards a neighbouring Ge", "isotope": "33S", "quadrupole_coupling_size_MHz": 24.9, "highest_NQR_line_MHz": 12.4}, "S3": {"Vzz_1e21_V_per_m2": 11.3, "asymmetry": 0.04, "Vzz_axis": "towards a neighbouring Ge", "isotope": "33S", "quadrupole_coupling_size_MHz": 19.0, "highest_NQR_line_MHz": 9.52}}}, "structure": {"cell": {"a": 6.508, "b": 6.577, "c": 8.579, "beta": 107.93}, "sites": [["Tl", "2e", 0.2403, 0.25, 0.4346], ["Sm", "2e", 0.2677, 0.25, 0.9443], ["Ge", "2e", 0.7185, 0.25, 0.8162], ["S", "2e", 0.9205, 0.25, 0.0767], ["S", "2e", 0.916, 0.25, 0.6518], ["S", "4f", 0.5081, 0.0088, 0.2193]], "relaxed_in": "r²SCAN+rVV10", "starting_structure": "a calculated one from the Alexandria database"}, "ground_state": {"method": "r²SCAN+rVV10", "program": "our DFT code", "energy_above_hull_meV_per_atom": 0, "magnetic_order_without_4f_moments": "none"}, "notes_on_the_results": {"notes": ["In 10²¹ V/m², Vzz comes out as +11.7 (asymmetry 0.91) at Sm. That isn't given as a value, since the 4f electrons are frozen as a round shell, which leaves out their own gradient.", "By Löwdin's projections, S1's p orbital along the axis of Vzz holds 1.32 electrons, and the two across it 1.69 each on average; S2's p orbital along the axis of Vzz holds 1.28 electrons, and the two across it 1.68 each on average; S3's p orbital along the axis of Vzz holds 1.34 electrons, and the two across it 1.64 each on average. These counts move charge from anions to cations, so they compare only between sites with like neighbours, and to about 0.03 electron. In our tests such counts followed large changes of a gradient, but not always those of about 10%.", "Where the asymmetry is near 1, Vzz's sign and axis say little."]}, "run_times": {"this_property": ["Our DFT code, r²SCAN+rVV10 single point with electric field gradients (14 atoms, 120 k-points): 15 s on 16 vCPUs (Intel Xeon).", "Our DFT code, r²SCAN+rVV10 single point (14 atoms, 120 k-points): 16 s on 16 vCPUs (Intel Xeon).", "Together these used 8.3 vCPU-minutes."]}}